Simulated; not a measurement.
{"formula": "V2O5", "space_group": "C2/m", "property": "vacancy", "of": {"defect": "O vacancy", "site": ["O", "4i", 0.1467, 0, 0.4811], "charge": 0}, "method": {"name": "r²SCAN+rVV10 supercell, relaxed in a fixed cell", "program": "dft", "known_error": "In 25 pure metals the vacancy's energy was 0.3 eV from the measured one on average and up to 1.1 eV off, and O's in twelve oxides 0.8 eV and up to 1.9; no alloy or metallic compound was checked, and of magnetic compounds only two oxides, whose O vacancies were 0.3 and 0.9 eV too high."}, "notes": ["It is in a supercell of 84 atoms that repeats every 10.6 Å.", "In the compound the chemical potential of O is at most its element's, and wherever it is lower, the vacancy costs less by as much.", "This functional tends to spread electrons that may really be localised, with a distortion and a deep level, and no starting structure was made to localise one.", "Only the neutral defect was calculated, though in a crystal with a gap a charged one may cost less.", "An element's sites are numbered in the order in which the structure lists them.", "The remaining notes are on the crystal's structure and ground state.", "The gap in r²SCAN+rVV10 is typically 20 to 30% too narrow, by our tests."], "caution": "The crystal's structure or ground state is in some doubt; see the notes after the results.", "structure": {"cell": {"a": 11.509, "b": 3.539, "c": 4.241, "beta": 90.38}, "sites": [["V", "4i", 0.1483, 0, 0.1091], ["O", "2a", 0, 0, 0], ["O", "4i", 0.1467, 0, 0.4811], ["O", "4i", 0.3186, 0, 0.9988]], "relaxed_in": "r²SCAN+rVV10", "starting_structure": "a calculated one from the Materials Project"}, "values": {"formation_energy_with_its_atom_put_in_its_element_eV": 2.08, "the_same_with_no_atom_moved_eV": 3.75, "element_as": "O₂ molecules", "change_of_net_moment_muB": 1.9}, "ground_state": {"method": "r²SCAN+rVV10", "program": "dft", "energy_above_hull_meV_per_atom": 15, "magnetic_order": "none"}, "notes_on_the_results": {"notes": ["Of the sites that DFT relaxed, the cheapest is O2.", "Relaxing moves the nearest atom, V, by 1.03 Å outwards. The distances that shorten by 0.4 Å or more, to under 3.6 Å, are 1 O–V from 2.66 to 1.67 Å, 1 O–V from 2.66 to 2.16 Å, 1 V–V from 4.24 to 3.55 Å and 2 O–V from 3.88 to 3.38 Å.", "The largest moments of single atoms, up to 0.6 μB, are on 1 V at 1.6 Å and 1 V at 5.8 Å from the empty site. No start put an electron on a chosen atom, so other placements may be lower. The crystal's gap in r²SCAN+rVV10 is 1.91 eV, and the vacancy leaves 1.0 electrons in it, about 1.5 eV above the valence band, and 1.0 electrons in the conduction band or near it. In so small a cell, the vacancy's energy can lie 0.5 eV from a lone one's.", "A learned potential (PET-OMat) gave DFT its first guesses, and found no other low minimum by pushing the atoms around this vacancy. From the undistorted crystal, DFT reached the same energy. Also relaxed: O1, 0.93 eV higher (its largest move is O's 1.60 Å, its shortest new contact is O–V at 2.02 Å and its highest filled level lies about 1.9 eV above the valence band). A further site was relaxed only with that potential, which puts O3 higher, though it can misrank them.", "The remaining notes are on the crystal's structure and ground state.", "The crystal's relaxation began in space group P-1 with 14 atoms in the primitive cell, and ended within 0.03 Å of the higher symmetry of space group C2/m.", "The crystal lies 15 meV per atom above another structure of this formula, one from our own calculations in space group P4/n."]}, "run_times": {"this_property": ["The learned potential PET-OMat, relaxations of a supercell with a vacancy (83 atoms, 3 defect positions): 3.4 min on 16 vCPUs (AMD EPYC).", "r²SCAN+rVV10 relaxation in a fixed cell, 11 runs (6 k-points): from 40 s (83 atoms, 7 steps) to 6.2 min (83 atoms, spin-polarised, 37 steps) on 16 vCPUs (AMD EPYC), summing to 21 min.", "r²SCAN+rVV10 single point, 20 runs (83 atoms, spin-polarised): from 29 s to 85 s (both of those: 6 k-points) on 16 vCPUs (AMD EPYC), summing to 18 min.", "r²SCAN+rVV10 single point, 2 runs (7 atoms): 6 s (72 k-points) and 6 s (192 k-points) on 4 vCPUs (AMD EPYC).", "Together these used 11 vCPU-hours.", "Its runs, timed or not, include those on the perfect crystal, but not any shared ones behind its element's energy."]}}